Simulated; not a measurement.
{"material": "Pt₂Ga₃ on InAlP₂(110)", "family": "metallic compounds on III–V and II–VI semiconductors", "design": {"semiconductor": "InAlP2", "face": "(110)", "contact": "Pt2Ga3"}, "name": "Pt₂Ga₃ on InAlP₂(110)", "semiconductor": "InAlP2", "semiconductor_face": "(110)", "contact": "Pt2Ga3", "contact_structure": "relaxed from COD 7221119", "contact_space_group": "P-3m1", "spin": "none, so any magnetic order is left out", "terminating_element": null, "segregated_element": null, "method": "Periodic cells of alternating semiconductor and contact, each with two interfaces and its own orientation of the contact, which takes the strain. The learned potential PET-MAD chose each cell's endings and arrangement. Our DFT code then relaxed all but the semiconductor's middle in r²SCAN (PAW, 480 eV). A barrier joins r²SCAN's Fermi level to the bulk's HSE06 band edges through the electrostatic potential in that middle, with spin–orbit coupling in the valence edge. It and the interface energy are means of the cell's two interfaces. The interface energy is against the bulk semiconductor and the strained contact, whose strain energy is the learned potential's, at the chemical potentials given, which are in the middle of any range that is left free, and against the pure element for any added atoms. That with no reservoir has each cell at the potentials that favour it least, of those that the two crystals allow with the difference between the two mixed elements held as given. A relaxation has settled once its forces are under 0.12 eV/Å and the next step promises under 0.03 eV, or once they are under 0.35 eV/Å and two steps have gained under 0.03 eV.", "check_against_measurements": {"summary": "This method failed its comparison with measurements on such contacts. Against 47 published barriers of cleanly laid contacts on III–V crystals, nearly all pure metals and two on an antimony-covered face, it was 0.30 eV off (root mean square), and 0.19 eV too low on average. The difference between two contacts on one crystal was 0.22 eV off, which is worse than the 0.17 eV of predicting none, though the difference between two semiconductors under one metal did beat that. These compounds, the ordered alloys and interface energies are unchecked. So these values are this method's, and aren't known to be a real contact's.", "properties": {}}, "notes": ["with one cell, the barrier is that of the arrangement found, and another search could give a different one", "every interface is clean and at 0 K; the search lets the outer 3 to 4 Å of each crystal mix, which for a reactive metal can take up most or all of the contact, as that may be only 11 Å thick", "the search is short and can miss the lowest arrangement, and the barriers have no image lowering or band bending", "the k-mesh is shifted to leave out the zone's centre, so states at a band's very edge aren't sampled; a negative barrier means that the Fermi level lies in the band, and its size is rough", "VASP supplied the band edges' small steps from the k-mesh to the true extrema, and the spin–orbit shift", "the two mixed elements' chemical potentials differ as the energies of formation of InP and AlP do, or as nearly as the contact allows", "InAlP₂ is an ordered crystal, which stands for the alloy with equal parts"], "electron_barrier_eV": 1.26, "hole_barrier_eV": 0.97, "hse06_band_gap_eV": 2.23, "interface_energy_J_per_m2": 0.87, "interface_energy_with_no_reservoir_J_per_m2": 1.01, "values_are": "means over the cells", "cells_without_a_result": 0, "barrier_standard_error_eV": 0.14, "barrier_standard_error_is": "from the 0.14 eV by which such a contact's cells usually scatter", "chemical_potentials_against_the_elements_eV": {"In": -0.36, "Al": -1.1, "P": -0.36, "Pt": -0.8, "Ga": -0.54}, "cells": [{"contact_face": "(10-10)", "contact_strains_percent": [4.3, -1.6], "area_angstrom2": 91.3, "formula": "Al24Ga45In28P52Pt32", "electron_barrier_eV": 1.26, "hole_barrier_eV": 0.97, "interface_energy_J_per_m2": 0.87, "k_mesh": [4, 2, 1], "largest_force_eV_per_angstrom": 0.085, "relaxation_settled": true, "thickest_mixed_layer_angstrom": 0.0, "contact_atoms": 77, "contact_atoms_over_3.6_angstrom_from_the_semiconductors": 48, "structure_from_the_learned_potential": {"lattice_angstrom": [[4.012, 5.692, 0.0], [-12.035, 5.692, 0.0], [-4.137, -0.446, 40.277]], "species": ["Ga", "Ga", "Ga", "Ga", "Pt", "Pt", "Pt", "Ga", "Ga", "Ga", "Ga", "Pt", "Ga", "Ga", "Pt", "Pt", "Pt", "Pt", "Ga", "Ga", "In", "In", "P", "In", "P", "P", "In", "P", "P", "Al", "P", "P", "Al", "P", "Al", "Al", "In", "In", "In", "In", "P", "P", "P", "P", "Al", "P", "Al", "P", "Al", "P", "Al", "P", "In", "In", "In", "In", "P", "P", "P", "P", "Al", "P", "Al", "P", "Al", "P", "Al", "P", "In", "In", "In", "In", "P", "P", "P", "P", "Al", "P", "Al", "P", "Al", "P", "Al", "P", "In", "In", "In", "In", "P", "P", "P", "P", "Al", "P", "Al", "P", "Al", "P", "Al", "P", "P", "P", "P", "P", "In", "In", "In", "In", "Al", "Al", "Al", "P", "P", "P", "Al", "P", "P", "In", "P", "In", "P", "P", "In", "In", "Ga", "Pt", "Pt", "Ga", "Pt", "Pt", "Ga", "Ga", "Ga", "Pt", "Pt", "Ga", "Ga", "Pt", "Pt", "Ga", "Ga", "Ga", "Ga", "Ga", "Ga", "Pt", "Pt", "Pt", "Pt", "Ga", "Ga", "Ga", "Ga", "Ga", "Ga", "Ga", "Ga", "Pt", "Pt", "Pt", "Pt", "Ga", "Ga", "Ga", "Ga", "Pt", "Pt", "Pt", "Pt", "Ga", "Ga", "Ga", "Ga", "Ga", "Ga", "Ga", "Ga", "Pt", "Pt", "Pt", "Pt"], "cartesian_positions_angstrom": [[-6.656, 9.628, -16.471], [-0.518, 6.839, -16.46], [0.997, 2.679, -16.364], [-5.567, 5.398, -16.362], [0.925, 4.989, -15.352], [-10.061, 6.296, -15.296], [-4.145, 3.528, -15.343], [-1.68, 4.258, -15.256], [3.329, 5.691, -15.246], [-2.604, 8.312, -15.124], [-7.809, 7.308, -14.975], [-5.015, 7.606, -15.032], [-8.638, 4.409, -14.39], [-2.68, 1.691, -14.32], [-0.259, 2.393, -14.19], [-7.162, 9.625, -14.021], [-6.378, 5.388, -13.944], [-1.122, 6.565, -13.936], [-3.581, 5.681, -13.902], [1.556, 4.071, -13.084], [-10.837, 6.463, -12.669], [-5.867, 7.882, -12.401], [-7.757, 4.317, -12.12], [-1.727, 8.412, -12.064], [-0.241, 5.188, -12.117], [-8.39, 9.709, -11.966], [-1.672, 3.066, -11.914], [-3.855, 4.437, -11.865], [-10.084, 6.72, -10.208], [-7.982, 5.608, -10.117], [-5.989, 6.962, -10.056], [-1.874, 1.36, -10.012], [-8.103, 11.151, -10.016], [-2.01, 7.108, -9.888], [0.028, 5.934, -9.919], [-3.943, 5.734, -9.918], [-10.078, 8.413, -8.169], [-6.014, 8.537, -8.055], [-1.943, 2.884, -7.994], [-2.015, 8.636, -7.932], [0.064, 4.426, -8.057], [-8.045, 4.436, -8.026], [-8.084, 9.978, -7.976], [-3.971, 4.4, -7.966], [-8.024, 5.692, -6.018], [-6.018, 6.986, -6.018], [-4.012, 5.692, -6.018], [-2.006, 6.986, -6.018], [-12.035, 5.692, -6.018], [-10.03, 6.986, -6.018], [0.0, 5.692, -6.018], [-2.006, 1.294, -6.018], [-6.018, 8.538, -4.012], [-6.018, 2.846, -4.012], [2.006, 2.846, -4.012], [-2.006, 2.846, -4.012], [-8.024, 4.398, -4.012], [-4.012, 4.398, -4.012], [-8.024, 10.09, -4.012], [0.0, 4.398, -4.012], [-8.024, 5.692, -2.006], [-6.018, 6.986, -2.006], [-4.012, 5.692, -2.006], [-2.006, 6.986, -2.006], [-12.035, 5.692, -2.006], [-10.03, 6.986, -2.006], [0.0, 5.692, -2.006], [-2.006, 1.294, -2.006], [-6.018, 8.538, 0.0], [-6.018, 2.846, 0.0], [2.006, 2.846, 0.0], [-2.006, 2.846, 0.0], [-8.024, 4.398, 0.0], [-4.012, 4.398, 0.0], [-8.024, 10.09, 0.0], [0.0, 4.398, 0.0], [-8.024, 5.692, 2.006], [-6.018, 6.986, 2.006], [-4.012, 5.692, 2.006], [-2.006, 6.986, 2.006], [-12.035, 5.692, 2.006], [-10.03, 6.986, 2.006], [0.0, 5.692, 2.006], [-2.006, 1.294, 2.006], [-6.018, 8.538, 4.012], [-6.018, 2.846, 4.012], [2.006, 2.846, 4.012], [-2.006, 2.846, 4.012], [-8.024, 4.398, 4.012], [-4.012, 4.398, 4.012], [-8.024, 10.09, 4.012], [0.0, 4.398, 4.012], [-8.024, 5.692, 6.018], [-6.018, 6.986, 6.018], [-4.012, 5.692, 6.018], [-2.006, 6.986, 6.018], [-12.035, 5.692, 6.018], [-10.03, 6.986, 6.018], [0.0, 5.692, 6.018], [-2.006, 1.294, 6.018], [0.005, 4.367, 7.955], [-8.018, 4.37, 7.984], [-3.964, 4.436, 8.033], [-8.085, 10.063, 8.047], [-1.957, 8.576, 7.997], [-1.995, 2.825, 8.031], [-6.049, 8.547, 8.051], [-10.064, 8.464, 8.116], [0.01, 5.685, 9.91], [-3.985, 5.843, 9.974], [-8.024, 5.629, 9.992], [-1.924, 7.079, 10.037], [-6.057, 6.996, 10.058], [-2.005, 1.293, 10.082], [-8.111, 11.218, 10.144], [-10.095, 6.793, 10.094], [0.24, 4.104, 11.639], [-2.117, 3.133, 11.89], [-8.028, 4.414, 12.002], [-5.881, 3.049, 12.004], [-3.96, 4.849, 12.094], [-8.096, 9.709, 12.084], [-5.775, 8.281, 12.272], [-9.895, 7.702, 12.446], [0.957, 5.723, 13.116], [-3.788, 6.41, 13.965], [-8.596, 5.392, 14.103], [-7.077, 10.394, 14.16], [-2.738, 2.182, 14.314], [2.54, 4.051, 14.308], [-1.36, 7.26, 14.26], [-0.385, 3.129, 14.416], [-6.227, 5.889, 14.382], [-10.727, 7.1, 15.044], [-5.759, 8.357, 15.114], [-2.38, 4.699, 15.292], [-3.295, 8.971, 15.236], [0.048, 5.41, 15.508], [-4.913, 3.962, 15.474], [-8.171, 7.697, 15.329], [2.942, 6.267, 15.42], [-3.636, 2.103, 16.661], [-4.431, 6.437, 16.506], [-9.348, 5.073, 16.498], [1.612, 3.636, 16.589], [1.873, 6.005, 17.802], [-3.231, 4.55, 17.835], [-4.254, 8.712, 17.75], [-9.215, 7.378, 17.774], [0.275, 1.015, 17.754], [-0.834, 5.203, 17.897], [-5.875, 3.791, 17.83], [-6.807, 8.107, 17.715], [-1.728, 2.682, 18.962], [-2.744, 6.932, 19.002], [-7.779, 5.49, 18.991], [-8.731, 9.807, 18.989], [0.7, 3.375, 18.987], [-0.345, 7.638, 19.056], [-5.414, 6.214, 18.964], [-6.339, 10.504, 18.869], [-4.09, 4.306, 20.198], [-5.094, 8.551, 20.177], [-9.998, 7.14, 20.214], [1.023, 5.718, 20.204], [-2.709, 2.372, 21.432], [-3.718, 6.672, 21.395], [-8.795, 5.16, 21.425], [2.323, 3.784, 21.44], [-0.31, 3.072, 21.403], [-1.316, 7.393, 21.534], [-6.406, 5.945, 21.425], [-7.331, 10.177, 21.412], [-2.245, 4.813, 22.522], [-3.286, 9.067, 22.589], [-8.324, 7.611, 22.768], [2.829, 6.153, 22.634], [0.154, 5.506, 22.576], [-4.9, 4.115, 22.571], [-5.944, 8.285, 22.585], [-10.831, 6.923, 22.634]]}, "structure_relaxed_in_r2scan": {"lattice_angstrom": [[4.012, 5.692, 0.0], [-12.035, 5.692, 0.0], [-4.139, -0.425, 40.269]], "species": ["Ga", "Ga", "Ga", "Ga", "Pt", "Pt", "Pt", "Ga", "Ga", "Ga", "Ga", "Pt", "Ga", "Ga", "Pt", "Pt", "Pt", "Pt", "Ga", "Ga", "In", "In", "P", "In", "P", "P", "In", "P", "P", "Al", "P", "P", "Al", "P", "Al", "Al", "In", "In", "In", "In", "P", "P", "P", "P", "Al", "P", "Al", "P", "Al", "P", "Al", "P", "In", "In", "In", "In", "P", "P", "P", "P", "Al", "P", "Al", "P", "Al", "P", "Al", "P", "In", "In", "In", "In", "P", "P", "P", "P", "Al", "P", "Al", "P", "Al", "P", "Al", "P", "In", "In", "In", "In", "P", "P", "P", "P", "Al", "P", "Al", "P", "Al", "P", "Al", "P", "P", "P", "P", "P", "In", "In", "In", "In", "Al", "Al", "Al", "P", "P", "P", "Al", "P", "P", "In", "P", "In", "P", "P", "In", "In", "Ga", "Pt", "Pt", "Ga", "Pt", "Pt", "Ga", "Ga", "Ga", "Pt", "Pt", "Ga", "Ga", "Pt", "Pt", "Ga", "Ga", "Ga", "Ga", "Ga", "Ga", "Pt", "Pt", "Pt", "Pt", "Ga", "Ga", "Ga", "Ga", "Ga", "Ga", "Ga", "Ga", "Pt", "Pt", "Pt", "Pt", "Ga", "Ga", "Ga", "Ga", "Pt", "Pt", "Pt", "Pt", "Ga", "Ga", "Ga", "Ga", "Ga", "Ga", "Ga", "Ga", "Pt", "Pt", "Pt", "Pt"], "cartesian_positions_angstrom": [[-6.585, 9.632, -16.454], [-0.532, 6.795, -16.478], [0.978, 2.645, -16.378], [-5.506, 5.385, -16.373], [0.911, 4.963, -15.384], [-10.026, 6.266, -15.295], [-4.152, 3.511, -15.388], [-1.689, 4.238, -15.257], [3.321, 5.639, -15.257], [-2.586, 8.288, -15.13], [-7.802, 7.324, -15.021], [-4.99, 7.596, -15.035], [-8.636, 4.391, -14.358], [-2.69, 1.662, -14.361], [-0.271, 2.348, -14.224], [-7.161, 9.6, -14.013], [-6.386, 5.457, -13.869], [-1.117, 6.534, -13.948], [-3.576, 5.672, -13.92], [1.528, 4.054, -13.087], [-10.808, 6.477, -12.682], [-5.866, 7.87, -12.404], [-7.72, 4.321, -12.114], [-1.722, 8.369, -12.07], [-0.233, 5.177, -12.077], [-8.412, 9.727, -11.973], [-1.67, 3.061, -11.936], [-3.868, 4.421, -11.875], [-10.096, 6.723, -10.198], [-7.986, 5.622, -10.11], [-5.992, 6.975, -10.048], [-1.892, 1.374, -10.016], [-8.12, 11.161, -10.022], [-2.019, 7.101, -9.884], [0.022, 5.928, -9.892], [-3.952, 5.72, -9.925], [-10.077, 8.409, -8.168], [-6.018, 8.55, -8.043], [-1.95, 2.883, -7.995], [-2.022, 8.634, -7.933], [0.061, 4.418, -8.042], [-8.044, 4.439, -8.03], [-8.089, 9.986, -7.98], [-3.978, 4.398, -7.968], [-8.024, 5.692, -6.018], [-6.018, 6.986, -6.018], [-4.012, 5.692, -6.018], [-2.006, 6.986, -6.018], [-12.035, 5.692, -6.018], [-10.03, 6.986, -6.018], [0.0, 5.692, -6.018], [-2.006, 1.294, -6.018], [-6.018, 8.538, -4.012], [-6.018, 2.846, -4.012], [2.006, 2.846, -4.012], [-2.006, 2.846, -4.012], [-8.024, 4.398, -4.012], [-4.012, 4.398, -4.012], [-8.024, 10.09, -4.012], [0.0, 4.398, -4.012], [-8.024, 5.692, -2.006], [-6.018, 6.986, -2.006], [-4.012, 5.692, -2.006], [-2.006, 6.986, -2.006], [-12.035, 5.692, -2.006], [-10.03, 6.986, -2.006], [0.0, 5.692, -2.006], [-2.006, 1.294, -2.006], [-6.018, 8.538, 0.0], [-6.018, 2.846, 0.0], [2.006, 2.846, 0.0], [-2.006, 2.846, 0.0], [-8.024, 4.398, 0.0], [-4.012, 4.398, 0.0], [-8.024, 10.09, 0.0], [0.0, 4.398, 0.0], [-8.024, 5.692, 2.006], [-6.018, 6.986, 2.006], [-4.012, 5.692, 2.006], [-2.006, 6.986, 2.006], [-12.035, 5.692, 2.006], [-10.03, 6.986, 2.006], [0.0, 5.692, 2.006], [-2.006, 1.294, 2.006], [-6.018, 8.538, 4.012], [-6.018, 2.846, 4.012], [2.006, 2.846, 4.012], [-2.006, 2.846, 4.012], [-8.024, 4.398, 4.012], [-4.012, 4.398, 4.012], [-8.024, 10.09, 4.012], [0.0, 4.398, 4.012], [-8.024, 5.692, 6.018], [-6.018, 6.986, 6.018], [-4.012, 5.692, 6.018], [-2.006, 6.986, 6.018], [-12.035, 5.692, 6.018], [-10.03, 6.986, 6.018], [0.0, 5.692, 6.018], [-2.006, 1.294, 6.018], [0.018, 4.362, 7.95], [-8.018, 4.368, 7.985], [-3.958, 4.417, 8.018], [-8.07, 10.064, 8.04], [-1.961, 8.576, 7.995], [-1.984, 2.818, 8.04], [-6.043, 8.544, 8.052], [-10.047, 8.464, 8.115], [0.022, 5.692, 9.888], [-3.971, 5.824, 9.944], [-8.005, 5.626, 9.99], [-1.922, 7.068, 10.019], [-6.037, 6.98, 10.042], [-1.988, 1.293, 10.088], [-8.082, 11.218, 10.136], [-10.07, 6.8, 10.09], [0.229, 4.106, 11.614], [-2.098, 3.088, 11.937], [-8.035, 4.399, 11.99], [-5.893, 3.022, 11.987], [-3.964, 4.803, 12.05], [-8.041, 9.687, 12.045], [-5.722, 8.22, 12.29], [-9.931, 7.782, 12.427], [0.882, 5.659, 13.179], [-3.803, 6.382, 13.884], [-8.551, 5.411, 14.114], [-7.062, 10.401, 14.098], [-2.772, 2.112, 14.346], [2.547, 4.017, 14.374], [-1.388, 7.289, 14.288], [-0.452, 3.058, 14.559], [-6.206, 5.942, 14.355], [-10.734, 7.079, 15.045], [-5.745, 8.397, 15.181], [-2.435, 4.706, 15.258], [-3.298, 9.026, 15.254], [-0.022, 5.367, 15.529], [-4.927, 3.965, 15.495], [-8.163, 7.694, 15.358], [2.95, 6.214, 15.461], [-3.651, 2.13, 16.687], [-4.464, 6.461, 16.506], [-9.401, 5.076, 16.479], [1.566, 3.626, 16.612], [1.852, 6.038, 17.79], [-3.235, 4.608, 17.826], [-4.237, 8.734, 17.769], [-9.224, 7.38, 17.779], [0.268, 1.015, 17.783], [-0.832, 5.224, 17.934], [-5.864, 3.796, 17.858], [-6.806, 8.103, 17.735], [-1.75, 2.723, 18.96], [-2.752, 6.959, 19.005], [-7.8, 5.481, 18.954], [-8.749, 9.82, 18.964], [0.688, 3.37, 19.017], [-0.336, 7.648, 19.068], [-5.435, 6.222, 18.966], [-6.35, 10.505, 18.869], [-4.073, 4.32, 20.199], [-5.087, 8.546, 20.174], [-10.008, 7.142, 20.228], [1.027, 5.743, 20.219], [-2.684, 2.401, 21.44], [-3.704, 6.666, 21.398], [-8.812, 5.149, 21.409], [2.322, 3.815, 21.431], [-0.286, 3.08, 21.434], [-1.302, 7.386, 21.507], [-6.408, 5.921, 21.4], [-7.318, 10.157, 21.427], [-2.234, 4.816, 22.501], [-3.295, 9.049, 22.542], [-8.327, 7.605, 22.724], [2.84, 6.168, 22.615], [0.167, 5.528, 22.604], [-4.918, 4.084, 22.567], [-5.961, 8.242, 22.562], [-10.823, 6.93, 22.67]]}}], "notes_on_the_results": {"notes": ["the search could add or remove atoms at the chemical potentials given, as if from a reservoir, and the interface energy includes what that gained; had the two crystals been their only source, with pure elements left over or the alloy's proportions shifted, the same cells would give 1.01 J/m², or less if those elements reacted in turn"]}, "run_times": ["structure search with the learned potential PET-MAD (181 atoms): 633 s on 16 vCPUs (Intel Xeon).", "r²SCAN relaxation in our DFT code (181 atoms): 161 s on 16 vCPUs (AMD EPYC).", "r²SCAN single point in our DFT code (181 atoms): 1,198 s on 16 vCPUs (Intel Xeon)."]}